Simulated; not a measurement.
{"material": "amorphous Si₆₉Ca₂₅Zr₆ oxide", "family": "silicate glasses and oxynitrides", "design": {"base": "Si", "second": "Ca", "second_percent": 25, "third": "Zr", "third_percent": 6, "fourth": null, "fourth_percent": 0, "nitrogen": 0}, "nominal_atomic_percent": {"Ca": 9.09, "O": 63.64, "Si": 25.09, "Zr": 2.18}, "method": "The learned potential PET-MAD-S 1.6 cooled 6 melts of about 100 atoms (starting temperature 3900 to 4400 K) at 85 to 96 K/ps, with its pressure corrected to DFT's, to 45% of their starting temperature, and then to 300 K in a few ps. r²SCAN+rVV10 then relaxed each glass's atoms and volume at 0 K. Springs kept the hot anions from pairing. So fast a quench leaves more disorder than a real glass has, and the composition may really crystallise or unmix. VASP then calculated the cells in r²SCAN+rVV10 at one k-point, without spin. A cell counts as relaxed if no force is over 0.15 eV/Å. A learned potential proposes how the ions follow a strain or a field, and directions in which it slides are pinned. That can leave one cell's modulus a fifth too high. The moduli are Voigt's averages, an upper bound. Neighbours are counted within 1.32 times the cation's usual distance to its three nearest anions, and their means are over the cations. The mean bond length averages each kind of bond's median. The formation energy is from the elements' crystals and molecules, whose runs had their own cutoff and k-meshes, with no correction. The electrons' responses are plain r²SCAN's. The spectrum is of independent electrons on a finer mesh, with the empty bands raised by HSE06's shift. Tauc's line is fitted where α is 30,000 to 200,000 per cm, and no gap is given where it ends well below the cells' lowest transitions. The index is at 633 nm, from ε∞ in a finite field, with that spectrum's dispersion.", "check_against_measurements": {"summary": "Against measurements on dense films and bulk glasses of oxides and oxynitrides, this method's mean error, and its root-mean-square error in a change, were: density 1% low and 5% (45 cases); Young's modulus 18% low and 21% (29 cases); index 1% high and 3% (34 cases); dielectric constant κ 3% low and 37% (76 cases); Tauc gap 13% low and 23% (31 cases, and 1 with no value). Over amorphous materials of all sorts, they were 1% high and 2% for 50 bond lengths, and 1% high and 13% for 53 coordination numbers. No formation energy or thermal conductivity was compared.", "properties": {"density": {"bar": "met", "least_change_taken_as_resolved": "12%"}, "Young's modulus": {"bar": "missed, with an error in a change of 21% (23% among films), against a bar of 11% and 64% for predicting no change", "least_change_taken_as_resolved": "26%"}, "refractive index": {"bar": "missed, with an error in a change of 4.1% among films, against a bar of 3.5% and 19% for predicting no change", "least_change_taken_as_resolved": "7%"}, "dielectric constant κ": {"bar": "missed, with an error in a change of 37% (45% among films), against a bar of 15% and 90% for predicting no change", "least_change_taken_as_resolved": "45%"}, "Tauc gap": {"bar": "missed, with an error in a change of 23%, against a bar of 9% and 39% for predicting no change", "least_change_taken_as_resolved": "26%"}, "mean bond length": {"bar": "missed, with an error in a change of 2.7% among films, against a bar of 2% and 22% for predicting no change", "least_change_taken_as_resolved": "4%"}, "mean coordination number": {"bar": "missed, with an error in a change of 13% (15% among films), against a bar of 10% and 69% for predicting no change", "least_change_taken_as_resolved": "17%"}}}, "density_g_per_cm3": {"mean": 2.717, "standard_error": 0.032, "cells": 6}, "youngs_modulus_gpa": {"mean": 67.86, "standard_error": 1.969, "cells": 6}, "refractive_index": {"mean": 1.597, "standard_error": 0.009, "cells": 4}, "static_dielectric_constant": {"mean": 6.689, "standard_error": 0.362, "cells": 4}, "tauc_gap_ev": {"mean": 5.921, "standard_error": 0.093, "cells": 4}, "mean_coordination": {"mean": 4.622, "standard_error": 0.036, "cells": 6}, "mean_bond_length_angstrom": {"mean": 1.912, "standard_error": 0.005, "cells": 6}, "formation_energy_ev_per_atom": {"mean": -3.113, "standard_error": 0.006, "cells": 6}, "reuss_lower_bound_on_youngs_modulus_gpa": 59.5, "neighbours": {"Ca": {"O": {"number": 5.963, "median_distance_angstrom": 2.399}}, "O": {"Ca": {"number": 0.847, "median_distance_angstrom": 2.399}, "Si": {"number": 1.589, "median_distance_angstrom": 1.627}, "Zr": {"number": 0.203, "median_distance_angstrom": 2.104}}, "Si": {"O": {"number": 4.027, "median_distance_angstrom": 1.627}}, "Zr": {"O": {"number": 5.923, "median_distance_angstrom": 2.104}}}, "spectrum": {"note": "Near and below the gap it includes the defect states that so fast a quench leaves.", "photon_energy_ev": [4.9, 5.4, 5.9, 6.4, 6.9, 7.4, 7.9, 8.4, 8.9], "epsilon_2": [0.0, 0.001, 0.008, 0.059, 0.221, 0.546, 0.763, 1.008, 1.239]}, "notes_on_the_results": {"remarks": ["HSE06's highest filled and lowest empty levels at Γ, which may be a defect's, lie 5.88, 5.57, 5.24, 5.67 eV apart in the cells. It puts the six levels on each side of the gap 1.20 eV further apart, on average, than r²SCAN does.", "Tauc's line is fitted to the cells' mean r²SCAN spectrum of independent electrons, raised by that much, where α is 30,000 to 200,000 cm⁻¹. α first reaches 10,000 cm⁻¹ at 6.35 eV and 100,000 cm⁻¹ at 7.40 eV.", "The cells' own indices are 1.584, 1.589, 1.593, 1.623, and those cells' mean density is 2.730 g/cm³."]}, "run_times": ["melt and quench on the learned potential PET-MAD-S 1.6 (with VASP's single points, to correct its pressure), 6 runs (99 to 102 atoms): 5,565 to 7,240 s each on 4 vCPUs (AMD EPYC).", "r²SCAN+rVV10 relaxation in VASP, 6 runs (99 to 102 atoms): 332 to 1,411 s each on 16 vCPUs (AMD EPYC, Intel Xeon).", "r²SCAN response to a field in VASP, 4 runs (99 to 102 atoms): 1,214 to 1,845 s each on 16 vCPUs (AMD EPYC, Intel Xeon).", "r²SCAN+rVV10 force constants in VASP, 4 runs (99 to 102 atoms): 454 to 804 s each on 16 vCPUs (AMD EPYC).", "r²SCAN+rVV10 elastic constants in VASP, 6 runs (99 to 102 atoms): 997 to 1,269 s each on 16 vCPUs (AMD EPYC).", "HSE06 levels in VASP, 4 runs (99 to 102 atoms): 184 to 204 s each on 16 vCPUs (AMD EPYC, Intel Xeon).", "r²SCAN optical spectrum in VASP, 4 runs (99 to 102 atoms): 395 to 1,015 s each on 16 vCPUs (AMD EPYC, Intel Xeon)."]}